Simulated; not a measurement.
{"formula": "Mg2Ti3O8", "space_group": "P6_3mc", "property": "point defect", "of": {"defect": "interstitial O"}, "method": {"name": "r²SCAN supercell at one k-point, searched from several starting structures in PBEsol, relaxed in VASP, given its energies by single points in our DFT code, corrected for its size, and set against HSE06's band edges", "program": "VASP 6.6.1 for the supercells' structures, with our DFT code for their energies, our DFT code for the band edges and the permittivity, our DFT code for the search for higher spins, and pydefect 0.10.1 for the correction", "known_error": "This sort of defect wasn't checked systematically, but donors' levels deeper than 0.1 eV were 0.4 eV from measured ones on average, and anion vacancies' 0.6 eV; formation energies were 0.5 eV off for Schottky and Frenkel pairs, nearly all in halides, and a like calculation of neutral oxygen vacancies was 0.8 eV off. All those tests but the oxygen vacancies' had VASP's energies for the supercells, and not our DFT code's. For those energies the cells weren't relaxed again in our DFT code, which would usually change the energies only slightly. A capture's relaxation and emission peak are more sensitive to that."}, "notes": ["Charges from +4 to −2 were calculated, in a supercell of 78 atoms whose images lie 10.2 Å apart. There, at one mean-value k-point, away from Γ, VASP relaxed 26 defect structures with PBEsol, and then, with r²SCAN, the best at each charge that the defect held. A relaxation stops, often at its first step in the second functional, once it is predicted to gain under 4 meV more in the first or 8 meV in the second, and that gain is counted. One that runs out of steps may have up to 50 meV left. The size correction (after Kumagai and Oba) uses a static permittivity of 8 to 83 by axis.", "The remaining notes are on the crystal's structure and ground state.", "In a wide-gap oxide of Ti, V, Nb, Ta, Mo or W, the gap in r²SCAN is typically 0 to 15% below the measured edge of absorption, by our tests."], "caution": "The crystal's structure or ground state is in some doubt; see the notes after the results.", "structure": {"cell": {"a": 5.915, "c": 9.341}, "sites": [["Mg", "2b", "1/3", "2/3", 0], ["Mg", "2b", "1/3", "2/3", 0.3931], ["Ti", "6c", 0.1628, 0.8372, 0.6726], ["O", "2a", 0, 0, 0.0649], ["O", "2b", "1/3", "2/3", 0.7856], ["O", "6c", 0.1634, 0.8366, 0.2713], ["O", "6c", 0.4811, 0.5189, 0.5503]], "relaxed_in": "r²SCAN", "starting_structure": "a calculated one from the Materials Project"}, "values": {"host_band_gap_eV": 4.39, "stable_charges": [4, 3, 1, 0, -2], "further_charges_may_be_stable": true, "transition_levels": [{"charges": "+4/+3", "above_valence_band_eV": 1.18, "below_conduction_band_eV": 3.21}, {"charges": "+3/+1", "above_valence_band_eV": 1.31, "below_conduction_band_eV": 3.08}, {"charges": "+1/0", "above_valence_band_eV": 1.71, "below_conduction_band_eV": 2.68}, {"charges": "0/-2", "above_valence_band_eV": 2.63, "below_conduction_band_eV": 1.76}], "formation_energy_with_fermi_level_at_valence_band_top_eV": {"+4": -2.83, "+3": -1.65, "+2": -0.24, "+1": 0.97, "0": 2.68, "-1": 5.88, "-2": 7.95}, "formation_energy_with_fermi_level_in_mid_gap_eV": 2.68, "growth_for_these_energies": {"favours_the_defect": "most", "chemical_potentials_from_elements_at_0_K_eV": {"O": -1.1}, "in_equilibrium_with": ["the phases into which the crystal would decompose, in its place", "O₂ gas at 1000 K and 1 bar"]}, "opposite_growth": {"chemical_potentials_from_elements_at_0_K_eV": {"O": -3.85}, "in_equilibrium_with": ["the phases into which the crystal would decompose, in its place", "solid MgTi₂O₅ from the Materials Project", "solid MgTiO₃ from the Materials Project", "solid Mg₁₁Ti₂₅O₆₀ from the Materials Project"], "adds_to_formation_energy_eV": 2.75}, "unpaired_electrons": {"+4": 2, "+3": 1, "+1": 1, "0": 0, "-2": 0}, "capture_of_a_carrier": {"charge_before": 1, "captures": "electron", "zero_phonon_line_eV": 2.68, "relaxation_energy_eV": 1.43, "mean_phonon_energy_meV": 79, "huang_rhys_factor": null, "classical_barrier_to_nonradiative_capture_eV": 0.27, "emission_peak_if_radiative_eV": 1.25, "emission_width_at_300_K_eV": 0.83}}, "ground_state": {"method": "r²SCAN", "program": "our DFT code", "energy_above_hull_meV_per_atom": 48, "magnetic_order": "none"}, "notes_on_the_results": {"notes": ["Aligned by the mean electrostatic potential, HSE06's valence-band top lies 0.69 eV below r²SCAN's, and its conduction-band bottom 0.55 eV above r²SCAN's, whose gap is 3.15 eV with the supercell's settings. Unless it is said below, a deep level stays put while those edges move, so its depth changes by that edge's shift.", "The formation energies and levels are from single points in our DFT code with r²SCAN, at the same k-point, on the structures that VASP relaxed: the perfect cell's and the defect's at charges of +4, +3, +2, +1, 0, −1 and −2, and also as the trapped hole distorts it. The elements' energies are our DFT code's too, as the chemical potentials are. The structures, the spins, the orbitals that decide which states count and the relaxation that follows a capture are VASP's. So are r²SCAN's own gap and band edges above, and the energy by which the perfect crystal traps a carrier, which therefore compares only roughly with the energies here.", "The level (+3/+1) takes more than one electron at once, but there the charge +2 lies 0.10 eV higher, so near that a negative U isn't shown. The level (0/−2) takes more than one electron at once (negative U), and there the charge −1 lies 0.56 eV higher.", "At a charge of −2, it has 1 Ti at 1.70 Å and 1 Mg at 1.97 Å. At a charge of 0, it has 1 O at 1.48 Å. At a charge of +1, with one unpaired electron and 82% of the atoms' spin on two O, it has 1 O at 1.33 Å. At a charge of +3, with one unpaired electron and 58% of the atoms' spin on two O, it has 2 O at 1.41 Å. At a charge of +4, with two unpaired electrons and 61% of the atoms' spin on three O, it has 2 O at 1.37 Å.", "These energies put the crystal 48 meV per atom above its competing phases of other formulas, so it is taken as level with them, which narrows the chemical potentials' range or fixes them. From its element at 0 K, whatever else that would form, it costs 1.10 eV less.", "Where a closed shell's last filled and first empty orbitals lay close in energy and were at least partly localised, our DFT code relaxed it in r²SCAN both without spin and as a triplet. For the charge of +4, where they lay 0.24 eV apart, the triplet was then relaxed in VASP too, and there it lies 0.30 eV lower than the closed shell, and so takes its place. No state with opposed spins and no net moment was sought.", "At a charge of +1 the defect can capture an electron from the conduction-band bottom, which frees 2.68 eV. The atoms then move, and give 1.43 eV to phonons, so the emission peaks at 1.25 eV. Of that relaxation, 0.42 eV is the correction for the cell's size, mostly for the ions' polarisation beyond it. The motion and its forces are only those within the cell. By the forces that set off that motion, the phonons' mean energy is 79 meV, and so the Huang–Rhys factor is 18. That makes the band 0.79 eV wide at half its height in the cold, and 0.83 eV at 300 K. The two states' parabolas cross 0.27 eV up, which is the classical barrier to capture without light. Any error in HSE06's gap passes into these energies. Stiff modes rule the phonons' mean energy, and far softer ones may rule the atoms' motion, so that Huang–Rhys factor can't be trusted. The electron is taken from its band's edge, though by this method it first traps itself in this crystal, by 0.52 eV, which would lower the zero-phonon line by as much. In our tests in GaN, this method's emission peaks were 0.15 to 0.9 eV too low.", "O₂ is taken as no richer than at 1000 K and 1 bar, and all else is at 0 K. With the Fermi level less than 0.71 eV above the valence-band top, or less than 0.42 eV below the conduction-band bottom, its energy is below zero, so it would form until it had pushed the Fermi level back.", "Each charge's spin was chosen at a k-point that splits degenerate levels, and in PBEsol unless another came close there or a triplet was run as above, so a higher one may be the true one. Only its likeliest places were calculated, so a lower one may have been missed. Only the nearest neighbours are listed, so longer bonds may be left out. In such a compound of Ti, HSE06's gap may be too wide as well as too narrow, and the levels' depths err with it. The edges' error also passes into the formation energies of charged states, and of those with a shallow or localised carrier.", "The remaining notes are on the crystal's structure and ground state.", "Learned potentials relaxed some other structures of this formula and put them higher, and DFT didn't calculate them, so one may still be lower."]}, "run_times": {"this_property": ["Our DFT code, r²SCAN single point (26 atoms, 48 k-points): 7 s on 4 vCPUs (Intel Xeon 6975P-C).", "Our DFT code, HSE06 single point with band energies (26 atoms, 32 k-points, bands at 1 k-point): 62 s on 16 vCPUs (AMD EPYC).", "Our DFT code, r²SCAN single point with band energies (26 atoms, 75 k-points, bands at 4 k-points): 15 s on 4 vCPUs (Intel Xeon 6975P-C).", "Our DFT code, r²SCAN DFPT Γ-point phonons, permittivity and Born charges with their ground state (26 atoms, 48 k-points, further k-points of its own for the field's response): 72 s on 16 vCPUs (AMD EPYC).", "pydefect, finite-size charge corrections, 41 runs: 2 to 4 s each on 4 vCPUs, summing to 92 s.", "Our DFT code, r²SCAN relaxation of a supercell's atoms, to compare its spins, 2 runs (79 atoms, 1 k-point): 70 s (4 steps) and 5.2 min (spin-polarised, 11 steps) on 4 vCPUs (Intel Xeon).", "Our DFT code, r²SCAN single point, 9 runs (1 k-point): from 15 s (79 atoms, charged cell) to 63 s (79 atoms, spin-polarised, charged cell) on 4 vCPUs (Intel Xeon), summing to 5.1 min.", "Our DFT code, r²SCAN single point with band energies (26 atoms, 75 k-points, bands at 13 k-points): 15 s on 4 vCPUs (Intel Xeon).", "Its runs, timed or not, include those on the perfect crystal, and any on an element, but not those behind its hull of competing phases."]}}